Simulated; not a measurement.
{"formula": "C10H14Cl6S2Sb2", "space_group": "P2_1/c", "property": "Bader charges", "method": {"name": "r²SCAN+rVV10, with Bader's analysis of the density", "program": "our DFT code", "known_error": "In our tests on over 100 crystals, our DFT code's and VASP's mean charges of an element differed by 0.01 e in the median, and by about 0.3 e at most, in perchlorates, where our DFT code's match a calculation with all the electrons."}, "notes": ["Sites are numbered by element in the order of the structure's list, and are given only where an element's atoms differ by 0.05 e or more.", "A Bader charge is not an oxidation state: in a salt it's usually smaller, and in an alloy it also counts how the atoms share the space.", "Our own script averages the atoms' charges, and gives any maximum of the density on a bond between two like atoms of a non-metal or metalloid to those atoms.", "The values leave out spin–orbit coupling.", "The remaining notes are on the crystal's structure and ground state.", "In a crystal of molecules, the gap in r²SCAN+rVV10 was typically 35 to 45% narrower than by G₀W₀ in our tests."], "values": {"mean_charges_e": {"Sb": 1.63, "C": -0.05, "H": 0.06, "S": -0.04, "Cl": -0.59}, "charges_of_unlike_sites_e": {"C1": -0.08, "C2": -0.08, "C3": -0.04, "C4": -0.09, "C5": 0.03, "H1": 0.08, "H2": 0.08, "H3": 0.08, "H4": 0.03, "H5": 0.06, "H6": 0.03, "H7": 0.08}, "mean_basin_volumes_Å3": {"Sb": 20.2, "C": 9.5, "H": 6.5, "S": 27.6, "Cl": 32.5}}, "structure": {"cell": {"a": 7.316, "b": 9.152, "c": 14.503, "beta": 100.71}, "sites": [["Sb", "4e", 0.1058, 0.1951, 0.4392], ["C", "4e", 0.0145, 0.0336, 0.0943], ["C", "4e", 0.1548, 0.5503, 0.4672], ["C", "4e", 0.1724, 0.5173, 0.5626], ["C", "4e", 0.3445, 0.6305, 0.7143], ["C", "4e", 0.3547, 0.537, 0.6287], ["H", "4e", 0.0231, 0.0607, 0.1678], ["H", "4e", 0.2745, 0.5915, 0.4408], ["H", "4e", 0.2436, 0.5879, 0.7541], ["H", "4e", 0.3785, 0.6511, 0.1249], ["H", "4e", 0.4078, 0.0701, 0.1551], ["H", "4e", 0.4572, 0.583, 0.5908], ["H", "4e", 0.4792, 0.6333, 0.7614], ["S", "4e", 0.2717, 0.6803, 0.1893], ["Cl", "4e", 0.0905, 0.5639, 0.9033], ["Cl", "4e", 0.21, 0.2472, 0.7958], ["Cl", "4e", 0.4243, 0.1764, 0.5291]], "relaxed_in": "r²SCAN+rVV10", "starting_structure": "a measured one from the Crystallography Open Database"}, "ground_state": {"method": "r²SCAN+rVV10", "program": "our DFT code", "energy_above_hull_meV_per_atom": 60, "magnetic_order": "none"}, "run_times": {"this_property": ["Our DFT code, r²SCAN+rVV10 single point with Bader charges (68 atoms, 40 k-points): 21 s on 16 vCPUs (AMD EPYC)."]}}